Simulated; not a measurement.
{"formula": "Hg3CdS4", "space_group": "I-42m", "property": "surface energy and band edges", "of": {"face": "(1 1 0)", "terminations": ["Hg2S2, with HgCdS2 at 2.08 Å beneath it as cut", "HgCdS2, with Hg2S2 at 2.08 Å beneath it as cut"]}, "method": {"name": "r²SCAN+rVV10 on a slab, with HSE06 for the band edges that are marked so", "program": "dft", "known_error": "In our tests on ten faces, ionisation energies were on average 0.4 eV off in HSE06 and 0.8 in r²SCAN, and up to 1.1 and 1.7 too low (MgO), and seven faces' affinities 0.3 and 0.4 eV off on average, and up to 0.9 and 1.2; the surface energy is untested."}, "notes": ["The cut breaks 6.1 Hg–S (2.55 Å) and 2.0 Cd–S (2.53 Å) bonds per nm², for the two new faces together.", "The slab's two sides differ, so its energy and stress are their means, and any pair of numbers is in the order of the terminations.", "The slab is bare and stoichiometric. A learned potential (PET-OMat) chose its cut and starting positions, from which r²SCAN+rVV10 relaxed it, with its middle held. A reconstruction may have been missed.", "The remaining notes are on the crystal's structure and ground state.", "The ground state's two gaps alone don't show whether spin–orbit coupling has inverted the bands."], "caution": "Some of these results are doubtful; see the notes after them.", "structure": {"cell": {"a": 5.883, "c": 11.767}, "sites": [["Hg", "2a", 0, 0, 0], ["Hg", "4d", 0, 0.5, 0.25], ["Cd", "2b", 0, 0, 0.5], ["S", "8i", 0.2484, 0.2484, 0.3758]], "relaxed_in": "r²SCAN+rVV10", "starting_structure": "a calculated one from the Alexandria database", "slab": {"atoms": 40, "thickness_A": 20.8, "surface_cell": {"a": 7.21, "b": 7.21, "gamma": 109.5}}}, "values": {"mean_surface_energy_J_per_m2": 0.42, "ionisation_energy_eV": [5.99, 5.86], "electron_affinity_eV": [5.8, 5.66], "ionisation_energy_hse06_eV": [6.33, 6.19], "electron_affinity_hse06_eV": [5.51, 5.37], "mean_tensile_surface_stress_averaged_over_directions_N_per_m": 0.2, "outer_atoms_move_out_from_slab_middle_A": [{"S": 0.17, "Hg": -0.55}, {"Hg": -0.51, "Cd": -0.54, "S": 0.19}]}, "ground_state": {"method": "r²SCAN+rVV10", "program": "dft", "energy_above_hull_meV_per_atom": 35, "magnetic_order": "none"}, "notes_on_the_results": {"notes": ["The values leave out spin–orbit coupling, which takes the crystal's gap from 0.19 to 0.14 eV, and can move both band edges. If it inverts the bands, the real face may have states that cross the gap.", "The remaining notes are on the crystal's structure and ground state.", "In r²SCAN+rVV10, a gap as narrow as this crystal's is often half the real one, or less."]}, "run_times": {"this_property": ["The learned potential PET-OMat, first guess at the structure, which DFT may not use (8 atoms): 15 s on 4 vCPUs (Intel Xeon).", "The learned potential PET-OMat, screening and relaxations of candidate slabs, 3 runs (at most 128 atoms): from 39 s (1 face) to 3.3 min (13 faces) on 16 vCPUs (Intel Xeon), summing to 5.4 min.", "r²SCAN+rVV10 relaxation in a fixed cell (24 atoms, 16 k-points, cell with vacuum, 4 steps): 4 s on one H100 GPU.", "r²SCAN+rVV10 relaxation in a fixed cell, 5 runs (cell with vacuum): from 16 s (32 atoms, 16 k-points, 2 steps) to 2.3 min (64 atoms, 8 k-points, 7 steps) on 16 vCPUs (AMD EPYC), summing to 5.4 min.", "r²SCAN+rVV10 relaxation in a fixed cell (24 atoms, 16 k-points, cell with vacuum, 7 steps): 3.6 min on 4 vCPUs (Intel Xeon Platinum 8488C).", "r²SCAN+rVV10 single point, 9 runs: from 15 s (8 atoms, 144 k-points) to 2.7 min (40 atoms, 16 k-points, cell with vacuum) on 4 vCPUs, summing to 9.2 min.", "r²SCAN+rVV10 single point (24 atoms, 9 k-points, cell with vacuum): 3 s on one H100 GPU.", "r²SCAN+rVV10 single point, 4 runs (cell with vacuum): from 30 s (40 atoms, 16 k-points) to 75 s (64 atoms, 15 k-points) on 16 vCPUs (AMD EPYC), summing to 3.4 min.", "r²SCAN+rVV10 single point with band energies, 3 runs (cell with vacuum): from 50 s (32 atoms, 25 k-points, bands at 28 k-points) to 3.5 min (64 atoms, 15 k-points, bands at 18 k-points) on 16 vCPUs (AMD EPYC), summing to 5.2 min.", "r²SCAN+rVV10 single point with band energies, 2 runs (8 atoms, bands at 1 k-point): 7 s (75 k-points) and 23 s (5×5×5 k-mesh) on 4 vCPUs.", "HSE06 single point (8 atoms, 75 k-points): 13 s on 16 vCPUs (Intel Xeon 6975P-C).", "HSE06 single point with band energies (8 atoms, 75 k-points, bands at 3 k-points): 22 s on 16 vCPUs (AMD EPYC).", "HSE06 single point, 2 runs (24 atoms, 9 k-points, cell with vacuum): 4.4 to 9.6 min each on 16 vCPUs.", "HSE06 single point (48 atoms, 6 k-points, cell with vacuum): 44 min on 32 vCPUs (AMD EPYC).", "Together these used 33 vCPU-hours and 7 s of an H100.", "These runs were for 4 cuts of its faces together."]}}